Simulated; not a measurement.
{"formula": "La6CuSb2", "space_group": "P-62m", "property": "plasma frequency and Fermi velocity", "method": {"name": "r²SCAN+rVV10", "program": "The DFT code and BoltzTraP2 26.3.1", "known_error": "In our tests on 28 metals, its plasma frequencies missed the measured ones by 13% in the median and were mostly too high, most of all in the magnets Fe and FeSn, at 1.7 and 2.6 times the measured."}, "notes": ["BoltzTraP2 interpolated the bands from 335 irreducible k-points. The sums over the Fermi surface are at 300 K, without spin–orbit coupling. The plasma frequency is Drude's, unscreened. All electrons are taken to have one mean free path λ, which isn't calculated. Correlations that make electrons heavier are left out.", "These are the figures of the magnetic order that is given, and can change much with that order.", "The remaining notes are on the crystal's structure and ground state.", "r²SCAN+rVV10 can give a metal moments that are too large, or that the real one lacks, and can choose the wrong order."], "caution": "The crystal's structure or ground state is in some doubt; see the notes after the results.", "structure": {"cell": {"a": 8.646, "c": 4.381}, "sites": [["La", "3f", 0.422, 0, 0], ["La", "3g", 0.7658, 0, 0.5], ["Cu", "1a", 0, 0, 0], ["Sb", "2d", "1/3", "2/3", 0.5]], "relaxed_in": "r²SCAN+rVV10", "starting_structure": "a calculated one from the Alexandria database"}, "values": {"plasma_frequency_eV": 1.93, "rms_fermi_velocity_1e5_m_per_s": 2.47, "resistivity_times_mean_free_path_1e-16_ohm_m2": 35.3, "lowest_plasma_frequency_eV": 1.67, "highest_plasma_frequency_eV": 2.36, "resistivity_times_mean_free_path_along_best_axis_1e-16_ohm_m2": 23.3, "resistivity_times_mean_free_path_along_worst_axis_1e-16_ohm_m2": 47.5, "spin_polarisation_of_current_percent": 66}, "ground_state": {"method": "r²SCAN+rVV10", "program": "dft", "energy_above_hull_meV_per_atom": 37, "magnetic_order": "ferromagnetic", "kind_of_order_is_decided_in_this_method": false}, "notes_on_the_results": {"notes": ["The plasma frequency is 1.67 eV in the ab plane and 2.36 along c, with a root mean square of 1.93.", "The resistivity times λ is 47.5 × 10⁻¹⁶ Ω m² in the ab plane and 23.3 along c, with a harmonic mean of 35.3.", "The mean plasma frequency is 1.76 eV for the majority spin and 0.79 eV for the minority spin, which add in squares. In these sums the two spins have 0.55 and 0.18 states per eV and atom, with root-mean-square velocities of 2.59 and 2.04 × 10⁵ m/s. With one relaxation time, the current's spin polarisation is 66%, in favour of the majority spin.", "The remaining notes are on the crystal's structure and ground state.", "The magnetic order is undecided, since the lowest states are too close to rank with confidence.", "In its magnetic order, a distortion strains the crystal by up to 0.7% and shifts atoms by up to 0.04 Å, which is averaged out in the structure that is given."]}, "run_times": {"this_property": ["r²SCAN+rVV10 single point with band energies, 5 runs (9 atoms, 360 k-points, spin-polarised): from 75 s (bands at 56 k-points) to 2.6 min (bands at 320 k-points) on 16 vCPUs (AMD EPYC), summing to 9.1 min.", "BoltzTraP2, band interpolation and Boltzmann transport, 3 runs (9 atoms): from 3 s (13 bands, 56 irreducible k-points) to 5 s (14 bands, 335 irreducible k-points) on 4 vCPUs (Intel Xeon), summing to 11 s.", "Together these used 2.4 vCPU-hours."]}}